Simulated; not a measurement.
{"formula": "Sr2Ag3Au", "space_group": "Cm", "property": "Mössbauer parameters", "of": {"nucleus": "197Au"}, "method": {"name": "r²SCAN", "program": "dft", "known_error": "Those of linear gold(I) were 11 to 38% too small, and those of square-planar gold(III) up to 1.9 mm/s off, most of all where the measured one is near zero."}, "notes": ["Spin–orbit coupling is left out, which can move the gradients at and beside Au. In our tests it moved some heavy elements' by next to nothing, and Bi's in Bi₂Se₃ by over half.", "The line was fitted to shifts from −1.47 to +2.45 mm/s, so one outside that range may be further off."], "values": {"sites": {"Au": {"isomer_shift_mm_per_s": null, "quadrupole_splitting_mm_per_s": 1.74, "Vzz_1e21_V_per_m2": 16.2, "asymmetry": 0.28, "Vzz_axis": "at 82° to its shortest bond (to Ag)"}}}, "structure": {"cell": {"a": 11.188, "b": 4.787, "c": 7.644, "beta": 132.35}, "sites": [["Sr", "2a", 0, 0, 0], ["Sr", "2a", 0.0864, 0, 0.5898], ["Ag", "2a", 0.3768, 0, 0.5755], ["Ag", "2a", 0.3813, 0, 0.1884], ["Ag", "2a", 0.7052, 0, 0.3989], ["Au", "2a", 0.7047, 0, 0.9979]], "relaxed_in": "r²SCAN", "starting_structure": "a calculated one from the Alexandria database"}, "ground_state": {"method": "r²SCAN", "program": "dft", "energy_above_hull_meV_per_atom": 1, "magnetic_order": "none"}, "notes_on_the_results": {"notes": ["The parameters are for atoms at rest. Velocities are for the γ ray of 77.3 keV. The splitting has the sign of eQVzz, for the ground level's tabulated quadrupole moment Q of +547 mb (Stone, IAEA, INDC(NDS)-0833, 2021).", "At Au the isomer shift comes out as +5.35 mm/s.", "By Löwdin's projections in the DFT code, Au's d orbitals hold 9.75 electrons, and dxy + dx²−y² − (dxz + dyz)/2 − dz² is 0.00, with z along the axis of Vzz. These counts move charge from anions to cations, so they compare only between sites with like neighbours, and to about 0.03 electron. A positive imbalance makes Vzz more positive, but uneven p orbitals, which aren't counted, often outweigh it.", "The isomer shift is against a source in Pt, from the density at the nucleus by a straight line that is fitted to the measured shifts of 12 sites. It misses those by nearly a fifth of their range, so the shift isn't given as a value."]}, "run_times": {"this_property": ["r²SCAN single point with electric field gradients (6 atoms, 2,808 k-points): 38 s on 16 vCPUs (Intel Xeon).", "r²SCAN single point with electric field gradients on a coarser k-mesh as a check (6 atoms, 1,296 k-points): 1.7 min on 4 vCPUs (Intel Xeon).", "r²SCAN single point (6 atoms, 576 k-points): 54 s on 4 vCPUs (AMD EPYC).", "Together these used 20 vCPU-minutes."]}}